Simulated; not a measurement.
{"formula": "Y3Ni6Ga2", "space_group": "Im-3m", "property": "surface energy and work function", "of": {"face": "(2 1 1)", "termination": "half a plane of Ga, with Y at 0.31 Å beneath it as cut"}, "method": {"name": "r²SCAN on a slab", "program": "dft", "known_error": "In our r²SCAN tests, work functions were 0.2 eV too low on average and up to 0.7 (37 faces of 16 crystals), and five elements' mean surface energies within 21% of measurement; compounds' are untested."}, "notes": ["The slab has no spin, so any moment that Ni would take up at the face is left out.", "The surface stress is rough: in our test on one face of a metal, it went from 0.8 to 1.9 N/m with the mesh and the thickness.", "The cut leaves half of one plane on each side, and a face that ends in a whole plane can have very different values.", "The cut breaks 20.8 Y–Ni (2.76 to 2.99 Å), 12.5 Ni–Ni (2.56 to 2.92 Å), 12.5 Y–Ga (3.15 Å), 10.4 Y–Y (3.67 Å) and 8.3 Ni–Ga (2.45 Å) bonds per nm², for the two new faces together.", "The slab is bare and stoichiometric. A learned potential (PET-OMat) chose its cut and starting positions, from which r²SCAN relaxed it. A reconstruction may have been missed, and no other thickness was tried."], "values": {"surface_energy_J_per_m2": 1.72, "work_function_eV": 3.07, "tensile_surface_stress_averaged_over_directions_N_per_m": 0.9, "outer_atoms_move_out_from_slab_middle_A": {"Ga": -0.15}}, "structure": {"cell": {"a": 8.85}, "sites": [["Y", "12e", 0.2929, 0, 0], ["Ni", "24h", 0, 0.3349, 0.3349], ["Ga", "8c", 0.25, 0.25, 0.25]], "relaxed_in": "r²SCAN", "starting_structure": "a calculated one from the Materials Project", "slab": {"atoms": 66, "thickness_A": 10.8, "surface_cell": {"a": 7.66, "b": 12.52, "gamma": 90.0}}}, "ground_state": {"method": "r²SCAN", "program": "dft", "energy_above_hull_meV_per_atom": 0, "magnetic_order": "none"}, "notes_on_the_results": {"notes": ["Another cut of this face gives 1.71 J/m², as the mean of its two sides.", "Another cut of this face gives 1.69 J/m², as the mean of its two sides."]}, "run_times": {"this_property": ["The learned potential PET-OMat, first guess at the structure, which DFT may not use (22 atoms): 10 s on 4 vCPUs (AMD EPYC).", "The learned potential PET-OMat, screening and relaxations of candidate slabs, 3 runs (at most 112 atoms): from 56 s (1 face) to 3.0 min (7 faces) on 16 vCPUs, summing to 4.9 min.", "r²SCAN relaxation in a fixed cell, 5 runs (cell with vacuum): from 1.9 min (44 atoms, 25 k-points, 5 steps) to 3.3 min (66 atoms, 15 k-points, 4 steps) on 16 vCPUs (Intel Xeon), summing to 13 min.", "r²SCAN single point, 3 runs: from 2.5 min (22 atoms, 735 k-points) to 4.3 min (44 atoms, 64 k-points, cell with vacuum) on 4 vCPUs, summing to 11 min.", "r²SCAN single point, 4 runs (66 atoms, cell with vacuum): from 1.8 min (49 k-points) to 6.8 min (40 k-points) on 16 vCPUs (Intel Xeon), summing to 17 min.", "r²SCAN single point (22 atoms, 720 k-points): 10 s on one H100 GPU.", "Together these used 10 vCPU-hours and 10 s of an H100.", "These runs were for 5 cuts of its faces together."]}}